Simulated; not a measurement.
{"formula": "RbPbYTe3", "space_group": "P2_1/m", "property": "relaxed structure and formation energy", "method": {"name": "r²SCAN+rVV10", "program": "dft"}, "notes": ["A learned potential took the relaxation's first steps, and DFT finished it. No distortion of lower symmetry was looked for, except any that an order of spins or orbitals brings, so the crystal may be unstable against one.", "The values with spin–orbit coupling rest on a further run, with no atom moved. All the others leave it out. In our tests on four compounds of Pb, formation energies lay 0.12 eV per atom below measured enthalpies on average without the coupling, and 0.03 below with it.", "The hull is built from a list of measured and predicted phases of these elements, in the same method. Most of those were relaxed by a learned potential and then loosely by DFT, which in a few left the potential's cell as it was.", "In our tests the cohesive energies of 22 transition metals missed by 0.4 eV per atom on average, and a compound carries its elements' errors in proportion.", "Without spin–orbit coupling, which lowers free atoms of Tl, Pb, Bi and Po, the cohesive energy is too high.", "A label such as Te1 counts that element's sites, in the structure's order.", "The formation energy is relative to bcc Rb, fcc Pb, hcp Y (ferromagnetic in r²SCAN+rVV10, unlike the real metal; the moments lower that metal by about 40 meV per Y atom) and trigonal Te.", "Our list of phases has no other structure of this formula, so none was compared.", "Without spin–orbit coupling, the gap in r²SCAN+rVV10 of a compound of Pb, Bi or Po can be far wider than the real one, as it is in PbTe and Bi₂Te₃.", "With spin–orbit coupling a gap in r²SCAN+rVV10 is usually too narrow, so it needn't be nearer the real one than the gap without."], "values": {"formation_energy_eV_per_atom": -1.187, "energy_above_hull_meV_per_atom": 83, "cohesive_energy_eV_per_atom": 3.82, "band_gap_eV": 1.12, "gap_is_direct": false, "least_direct_gap_eV": 1.23, "density_g_per_cm3": 5.43, "volume_Å3_per_atom": 38.95, "magnetic_order": "none", "formation_energy_with_spin_orbit_eV_per_atom": -1.167, "band_gap_with_spin_orbit_eV": 0.82, "least_direct_gap_with_spin_orbit_eV": 0.87, "dimensions_of_bonding": 3, "is_polar": false, "nearest_neighbours_Å": {"Pb–Te": 2.94, "Y–Te": 3.04, "Rb–Te": 3.59}, "neighbours": {"Rb": "7 Te at 3.59 to 4.13 Å and 1 Pb at 3.71 Å", "Pb": "3 Te (1 at 2.94 and 2 at 3.01 Å), 2 Pb at 3.37 Å and 1 Rb at 3.71 Å", "Y": "6 Te at 3.04 to 3.15 Å [YTe₆ octahedron]", "Te1": "1 Pb at 2.94 Å, 2 Y at 3.13 Å and 2 Rb at 3.78 Å", "Te2": "3 Y (1 at 3.04 and 2 at 3.07 Å) and 2 Rb at 3.59 Å", "Te3": "2 Pb at 3.01 Å, 1 Y at 3.15 Å and 3 Rb (1 at 3.88 and 2 at 4.13 Å)"}, "lowest_mixture_of_other_formulas": [{"formula": "RbYTe2", "space_group": "R-3m", "share_of_atoms": 0.667, "formation_energy_eV_per_atom": -1.66, "structure_is_by_analogy": true}, {"formula": "PbTe", "space_group": "Fm-3m", "share_of_atoms": 0.333, "formation_energy_eV_per_atom": -0.489, "structure_is_from": "the Materials Project"}], "energy_above_that_mixture_meV_per_atom": 83}, "structure": {"cell": {"a": 9.479, "b": 4.46, "c": 11.677, "beta": 108.75}, "sites": [["Rb", "2e", 0.2144, 0.25, 0.2575], ["Pb", "2e", 0.1395, 0.25, 0.5507], ["Y", "2e", 0.6343, 0.25, 0.1566], ["Te", "2e", 0.1223, 0.25, 0.7976], ["Te", "2e", 0.5999, 0.25, 0.8887], ["Te", "2e", 0.6401, 0.25, 0.4283]], "relaxed_in": "r²SCAN+rVV10", "before_relaxation": {"source": "a calculated one from the Alexandria database", "space_group": "P2_1/m", "cell": {"a": 9.573, "b": 4.502, "c": 12.095, "beta": 108.44}, "sites": [["Rb", "2e", 0.2143, 0.25, 0.2545], ["Pb", "2e", 0.1423, 0.25, 0.5623], ["Y", "2e", 0.6336, 0.25, 0.152], ["Te", "2e", 0.1243, 0.25, 0.803], ["Te", "2e", 0.5987, 0.25, 0.8914], ["Te", "2e", 0.6377, 0.25, 0.4151]]}}, "notes_on_the_results": {"notes": ["Through its 3 Te, Pb shares edges with 2 Y, and corners with 2 Pb (Pb–Te–Pb 96°). Through its 6 Te, Y shares edges with 2 Pb and 4 Y. That count leaves out Rb.", "No moments survive from a start with parallel spins.", "The band gap is indirect, from the zone-boundary point k = (0.5, 0, −0.5) to a point near k = (0.07, 0, 0.34). The least direct gap lies at Γ. Here k is in the reciprocal axes of the conventional cell."], "on_the_method": {"known_error": "On compounds with a large volume per atom in our tests, it missed measured formation enthalpies by 0.06 eV per atom and volumes by 1.7% on average. Its competing phases and elements may have used any of our builds. Put on one zero, their energies agreed within 0.13 meV per atom in nine of ten, but about one magnetic run in fifty ended in another state."}}, "run_times": {"relaxation_and_ground_state": ["The learned potential PET-MAD, first guess at the structure, which DFT may not use (12 atoms): 14 s on 4 vCPUs (Intel Xeon).", "r²SCAN+rVV10 single point, 2 runs (12 atoms, 18 k-points): 8 s and 20 s (spin-polarised) on 4 vCPUs (Intel Xeon).", "r²SCAN+rVV10 relaxation, 2 runs (12 atoms): 8 s (18 k-points, 9 steps) and 11 s (84 k-points, 2 steps) on 16 vCPUs.", "r²SCAN+rVV10 single point with band energies, 2 runs (12 atoms, 24 k-points): 11 s (bands at 22 k-points) and 13 s (bands at 72 k-points) on 16 vCPUs (Intel Xeon).", "r²SCAN+rVV10+SOC single point with band energies, 2 runs (12 atoms, 18 k-points): 14 s (bands at 13 k-points) and 33 s (with a search for the band edges over many further k-points) on 16 vCPUs (Intel Xeon).", "Together these used 27 vCPU-minutes."]}}